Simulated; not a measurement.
{"formula": "Pd7InSi2", "space_group": "I4/mmm", "property": "Bader charges", "method": {"name": "r²SCAN, with Bader's analysis of the density", "program": "our DFT code", "known_error": "In our tests on over 100 crystals, our DFT code's and VASP's mean charges of an element differed by 0.01 e in the median, and by about 0.3 e at most, in perchlorates, where our DFT code's match a calculation with all the electrons."}, "notes": ["Sites are numbered by element in the order of the structure's list, and are given only where an element's atoms differ by 0.05 e or more.", "A Bader charge is not an oxidation state: in a salt it's usually smaller, and in an alloy it also counts how the atoms share the space.", "Our own script averages the atoms' charges, and gives any maximum of the density on a bond between two like atoms of a non-metal or metalloid to those atoms.", "Electrons between the atoms, as in an electride, count as an atom's unless the density has a maximum there."], "values": {"mean_charges_e": {"Pd": -0.39, "In": 0.8, "Si": 0.96}, "charges_of_unlike_sites_e": {"Pd1": -0.35, "Pd2": -0.38, "Pd3": -0.41}, "mean_basin_volumes_Å3": {"Pd": 17.2, "In": 15.0, "Si": 10.1}}, "structure": {"cell": {"a": 3.981, "c": 19.609}, "sites": [["Pd", "2a", 0, 0, 0], ["Pd", "4d", 0, 0.5, 0.25], ["Pd", "8g", 0, 0.5, 0.1055], ["In", "2b", 0, 0, 0.5], ["Si", "4e", 0, 0, 0.1744]], "relaxed_in": "r²SCAN", "starting_structure": "a calculated one from the Alexandria database"}, "ground_state": {"method": "r²SCAN", "program": "our DFT code", "energy_above_hull_meV_per_atom": 1, "magnetic_order": "none"}, "run_times": {"this_property": ["Our DFT code, r²SCAN single point with Bader charges (10 atoms, 675 k-points): 34 s on 4 vCPUs (AMD EPYC)."]}}